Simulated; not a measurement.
{"formula": "Bi3Te4", "space_group": "R-3m", "property": "surface energy and work function", "of": {"face": "(0 1 -1 2)", "termination": "Te, with Te at 0.60 Å and Bi at 1.08 Å beneath it as cut"}, "method": {"name": "r²SCAN+rVV10 on a slab", "program": "dft", "known_error": "In our r²SCAN tests, work functions were 0.2 eV too low on average and up to 0.7 (37 faces of 16 crystals), and five elements' mean surface energies within 21% of measurement; compounds' are untested."}, "notes": ["The surface stress is rough: in our test on one face of a metal, it went from 0.8 to 1.9 N/m with the mesh and the thickness.", "Layers, chains or molecules can stay where the learned potential left them, with forces under the limit, so the outer atoms' moves are unsure.", "The cut breaks 12.9 Bi–Te (3.07 to 3.32 Å) bonds per nm², for the two new faces together.", "The slab is bare and stoichiometric. A learned potential (PET-OMat) chose its cut and starting positions, from which r²SCAN+rVV10 relaxed it. A reconstruction may have been missed, and no other thickness was tried.", "The values leave out spin–orbit coupling."], "structure": {"cell": {"a": 4.591, "c": 39.666}, "sites": [["Bi", "3a", 0, 0, 0], ["Bi", "6c", 0, 0, 0.4276], ["Te", "6c", 0, 0, 0.1332], ["Te", "6c", 0, 0, 0.2895]], "relaxed_in": "r²SCAN+rVV10", "starting_structure": "a calculated one from the Alexandria database", "slab": {"atoms": 28, "thickness_A": 15.6, "surface_cell": {"a": 4.59, "b": 13.49, "gamma": 90.0}}}, "values": {"surface_energy_J_per_m2": 0.41, "work_function_eV": 4.36, "tensile_surface_stress_averaged_over_directions_N_per_m": 0.4, "outer_atoms_move_out_from_slab_middle_A": {"Te": -0.06}}, "ground_state": {"method": "r²SCAN+rVV10", "program": "dft", "energy_above_hull_meV_per_atom": 68, "magnetic_order": "none"}, "run_times": {"this_property": ["The learned potential PET-OMat, first guess at the structure, which DFT may not use (7 atoms): 11 s on 4 vCPUs (AMD EPYC).", "The learned potential PET-OMat, screening and relaxations of candidate slabs, 3 runs (at most 112 atoms): from 51 s (1 face) to 3.8 min (15 faces) on 16 vCPUs (AMD EPYC), summing to 5.7 min.", "r²SCAN+rVV10 relaxation in a fixed cell (7 atoms, 64 k-points, cell with vacuum, 4 steps): 9 s on 4 vCPUs (AMD EPYC 9R45).", "r²SCAN+rVV10 relaxation in a fixed cell, 3 runs (28 atoms, 24 k-points, cell with vacuum): from 64 s (7 steps) to 2.6 min (9 steps) on 16 vCPUs (Intel Xeon), summing to 5.8 min.", "r²SCAN+rVV10 single point, 4 runs: from 11 s (7 atoms, 144 k-points, cell with vacuum) to 4.3 min (28 atoms, 60 k-points, cell with vacuum) on 4 vCPUs (Intel Xeon), summing to 8.4 min.", "r²SCAN+rVV10 single point, 3 runs: from 48 s to 84 s (both of those: 28 atoms, 60 k-points, cell with vacuum) on 16 vCPUs (Intel Xeon), summing to 3.0 min.", "Together these used 4.5 vCPU-hours.", "These runs were for 4 cuts of its faces together."]}}